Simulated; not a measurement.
{"formula": "SrPd2ZnAl", "space_group": "I-4m2", "property": "electric field gradients and quadrupole couplings", "method": {"name": "r²SCAN", "program": "our DFT code", "known_error": "In our tests on 74 crystals, 83 quadrupole couplings of various elements lay typically 10% from the measured ones, and within 25% four times in five, though small ones can be far off."}, "notes": ["The gradients are for atoms at rest. Vzz is the tensor's principal value of largest size. A coupling is the size of eQVzz/h, for the isotope's tabulated quadrupole moment Q (Stone, IAEA, INDC(NDS)-0833, 2021).", "The gradient at Pd is what is left of large parts that cancel. In our repeats of gradients over 0.3 × 10²¹ V/m² that passed our other checks, our DFT code's and VASP's sizes differed by over a quarter at 3 of 36 sites of Pd and 12 of 55 of Pt."], "caution": "Some of these results are doubtful; see the notes after them.", "structure": {"cell": {"a": 4.235, "c": 11.154}, "sites": [["Sr", "2a", 0, 0, 0], ["Pd", "4e", 0, 0, 0.3754], ["Zn", "2c", 0, 0.5, 0.25], ["Al", "2d", 0, 0.5, 0.75]], "relaxed_in": "r²SCAN", "starting_structure": "a calculated one from the Alexandria database"}, "values": {"sites": {"Sr": {"Vzz_1e21_V_per_m2": 4.07, "asymmetry": 0.0, "isotope": "87Sr", "quadrupole_coupling_size_MHz": 30.0, "highest_NQR_line_MHz": 5.01}, "Pd": {"Vzz_1e21_V_per_m2": -4.63, "asymmetry": 0.04, "isotope": "105Pd", "quadrupole_coupling_size_MHz": 73.9, "highest_NQR_line_MHz": 22.2}, "Zn": {"Vzz_1e21_V_per_m2": 2.09, "asymmetry": 0.0, "isotope": "67Zn", "quadrupole_coupling_size_MHz": 6.16, "highest_NQR_line_MHz": 1.85}, "Al": {"Vzz_1e21_V_per_m2": -0.68, "asymmetry": 0.0, "Vzz_axis": "along c", "isotope": "27Al", "quadrupole_coupling_size_MHz": 2.42, "highest_NQR_line_MHz": 0.726}}}, "ground_state": {"method": "r²SCAN", "program": "our DFT code", "energy_above_hull_meV_per_atom": 68, "magnetic_order": "none"}, "notes_on_the_results": {"notes": ["By Löwdin's projections, Al's p orbital along the axis of Vzz holds 0.80 electrons, and the two across it 0.77 each on average. These counts move charge from anions to cations, so they compare only between sites with like neighbours, and to about 0.03 electron. In our tests an imbalance of under 0.2 electron followed the gradient poorly.", "At Sr, Pd and Zn, a coarser mesh of k-points may change the gradient by up to a quarter, or by 0.04 × 10²¹ V/m² where it is small."]}, "run_times": {"this_property": ["Our DFT code, r²SCAN single point with electric field gradients, 2 runs (5 atoms): 19 s (1,944 k-points) and 36 s (4,000 k-points) on 4 vCPUs (AMD EPYC).", "Our DFT code, r²SCAN single point (5 atoms, 864 k-points): 15 s on 4 vCPUs (AMD EPYC).", "Together these used 4.7 vCPU-minutes."]}}